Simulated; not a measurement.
{"formula": "Ga2(SO4)(TeO3)(OH)2", "space_group": "P2_1/m", "property": "refractive index and optical absorption", "method": {"name": "r²SCAN+rVV10 by independent particles, moved to HSE06's gap, without excitons, local fields, phonons or spin–orbit coupling", "program": "dft", "known_error": "In our tests on 54 crystals with direct gaps over 1.2 eV, it missed the refractive index measured below the gap by 3% on average, while Abbe numbers were about a quarter too high, and absorption near the edge was often only half the measured."}, "notes": ["Local fields would lower the index and the absorption most for light polarised perpendicular to its layers. In our tests on four layered semiconductors, that index less the one within the layers was 0.2 to 0.6 too high, so a large birefringence may be half the real one, and a small one many times too small or of the wrong sign. If p, d or f levels of Te form a band edge, spin–orbit coupling mixes them, which can brighten a weak or forbidden transition, though not one that parity forbids.", "The onsets share the error of HSE06's gap. In our tests on 19 crystals other than halides to which it gave over 6 eV, HSE06 missed the measured gap, mostly an edge of absorption, by 0.65 eV on average, and was usually too narrow.", "Coordinates of k are in the reciprocal axes of the conventional cell.", "The remaining notes are on the crystal's structure and ground state.", "The gap in r²SCAN+rVV10 is typically 20 to 30% too narrow, by our tests."], "caution": "Some of these results are doubtful; see the notes after them.", "structure": {"cell": {"a": 5.004, "b": 9.725, "c": 6.938, "beta": 93.86}, "sites": [["Ga", "4f", 0.2422, 0.0771, 0.4438], ["H", "4f", 0.167, -0.0378, 0.7772], ["Te", "2e", 0.8122, 0.25, 0.6955], ["S", "2e", 0.4624, 0.25, 0.0992], ["O", "2e", 0.0722, 0.25, 0.495], ["O", "2e", 0.3887, 0.25, 0.8906], ["O", "2e", 0.7522, 0.25, 0.1382], ["O", "4f", 0.0679, 0.0178, 0.6808], ["O", "4f", 0.3422, 0.1244, 0.1849], ["O", "4f", 0.4031, 0.6103, 0.433]], "relaxed_in": "r²SCAN+rVV10", "starting_structure": "a measured one from the Crystallography Open Database"}, "values": {"refractive_index_at_long_wavelengths": 1.79, "electronic_permittivity": 3.19, "refractive_index_at_589_nm": 1.81, "refractive_index_at_589_nm_by_polarisation": {"at 20° from c": 1.75, "at 16° from a": 1.84, "along b": 1.84}, "birefringence_at_long_wavelengths": 0.078, "birefringence_at_589_nm": 0.086, "abbe_number": 44, "onset_of_direct_absorption_at_1_per_μm_eV": 6.08, "onset_above_band_gap_eV": 0.03, "onset_of_direct_absorption_at_10_per_μm_eV": 6.13, "direct_absorption_at_589_nm_per_μm": 0, "efficiency_of_an_ideal_solar_cell_0.5_μm_thick_by_direct_absorption_percent": 0.0}, "ground_state": {"method": "r²SCAN+rVV10", "program": "dft", "energy_above_hull_meV_per_atom": 0, "magnetic_order": "none"}, "notes_on_the_results": {"notes": ["Every transition is moved up by 1.07 eV, which makes the least direct gap 6.08 eV, as in HSE06. The band gap in HSE06 is 6.04 eV, and without phonons nothing is absorbed between the two.", "The transition across r²SCAN+rVV10's least direct gap, at a point near k = (0.5, 0.39, −0.5), is weak: its Kane energy 2|p|²/m is 0.49 eV, as a mean over polarisations. Several states lie at each end, and the Kane energy is summed over those at one end. The first transition at that point whose mean Kane energy is 1 eV or more lies 0.32 eV higher. But absorption is strong just above that gap, so the transition across the least direct gap doesn't describe the edge.", "The polarisations' onsets lie close together: their spread, from where one reaches 1 per μm to where all do, is 0.01 eV.", "Up to 13 eV, the mean ε₂, smoothed, has 6 peaks, of which the lowest in energy and the most prominent are 3.2 at 6.6 eV, 2.7 at 8.8 eV, 2.7 at 10.0 eV and 3.1 at 11.6 eV.", "Spin–orbit coupling, which is left out, narrows the least direct gap by 0.12 eV, and may move the onsets by as much."]}, "run_times": {"this_property": ["HSE06 single point with band energies (30 atoms, 16 k-points, bands at 6 k-points): 40 s on 16 vCPUs (AMD EPYC).", "r²SCAN+rVV10 single point with independent-particle optics, 2 runs (30 atoms, 48 k-points): 26 s (1 k-point for the optics, 52 empty bands) and 3.9 min (79 empty bands) on 16 vCPUs (AMD EPYC).", "Together these used 79 vCPU-minutes."]}}